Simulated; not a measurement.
{"formula": "MgPd2", "space_group": "C2/m", "property": "plasma frequency and Fermi velocity", "method": {"name": "r²SCAN", "program": "The DFT code and BoltzTraP2 26.3.1", "known_error": "In our tests on 28 metals, its plasma frequencies missed the measured ones by 13% in the median and were mostly too high, most of all in the magnets Fe and FeSn, at 1.7 and 2.6 times the measured."}, "notes": ["BoltzTraP2 interpolated the bands from 1700 irreducible k-points. The sums over the Fermi surface are at 300 K, without spin–orbit coupling. The plasma frequency is Drude's, unscreened. All electrons are taken to have one mean free path λ, which isn't calculated. Correlations that make electrons heavier are left out."], "caution": "The crystal's structure or ground state is in some doubt; see the notes after the results.", "values": {"plasma_frequency_eV": 5.01, "rms_fermi_velocity_1e5_m_per_s": 6.99, "resistivity_times_mean_free_path_1e-16_ohm_m2": 14.4, "lowest_plasma_frequency_eV": 4.76, "highest_plasma_frequency_eV": 5.27, "resistivity_times_mean_free_path_along_best_axis_1e-16_ohm_m2": 13.1, "resistivity_times_mean_free_path_along_worst_axis_1e-16_ohm_m2": 16.0}, "structure": {"cell": {"a": 8.34, "b": 4.112, "c": 5.481, "beta": 101.13}, "sites": [["Mg", "4i", 0.344, 0, 0.1899], ["Pd", "2a", 0, 0, 0], ["Pd", "2c", 0, 0, 0.5], ["Pd", "4i", 0.3285, 0, 0.6812]], "relaxed_in": "r²SCAN", "starting_structure": "a calculated one from the Alexandria database"}, "ground_state": {"method": "r²SCAN", "program": "dft", "energy_above_hull_meV_per_atom": 14, "magnetic_order": "none"}, "notes_on_the_results": {"notes": ["The plasma frequency is 5.27 eV at 4° from c, 5.00 at 4° from the normal to the bc plane and 4.76 along b, with a root mean square of 5.01. On their own k-mesh, these sums have 0.30 states per eV and atom at the Fermi level.", "The resistivity times λ is 13.1 × 10⁻¹⁶ Ω m² along c, 14.6 normal to the bc plane and 16.0 along b, with a harmonic mean of 14.4.", "The remaining notes are on the crystal's structure and ground state.", "The crystal lies 14 meV per atom above another structure of this formula, one from the Materials Project in space group Pnma."]}, "run_times": {"this_property": ["r²SCAN single point with band energies (6 atoms, 480 k-points, bands at 224 k-points): 26 s on 4 vCPUs (AMD EPYC).", "r²SCAN single point with band energies, 5 runs (6 atoms, 480 k-points): from 8 s (bands at 320 k-points) to 12 s (bands at 850 k-points) on 16 vCPUs (AMD EPYC), summing to 51 s.", "BoltzTraP2, band interpolation and Boltzmann transport, 3 runs (6 atoms): from 8 s (4 bands, 224 irreducible k-points) to 20 s (5 bands, 1,700 irreducible k-points) on 4 vCPUs (AMD EPYC), summing to 37 s.", "Together these used 18 vCPU-minutes."]}}